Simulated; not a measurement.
{"formula": "YbP", "space_group": "Fm-3m", "property": "the elastic constants, and the bulk, shear and Young's moduli", "method": {"name": "small strains, starting from the crystal as relaxed in vdW-DF2", "program": "VASP 6.6.1", "run_in": "vdW-DF2", "as_run": ["VASP strained the relaxed crystal, in vdW-DF2."], "in_general": "The cell is strained slightly along each independent direction, its atoms are relaxed, and the elastic constants are read from the stresses, in the ground state's own method and magnetic order. The moduli are Hill's means for a dense polycrystal at 0 K. They say how a perfect crystal gives at first, and nothing of when it yields or breaks. Our DFT code, VASP or ABINIT gives the forces and stresses, and our own scripts fit the constants to them. Outside our DFT code they also relax the atoms, and they correct VASP's stress for its cutoff."}, "notes": ["VASP strained the relaxed crystal, in vdW-DF2."], "structure": {"cell": {"a": 5.778}, "sites": [["Yb", "4a", 0, 0, 0], ["P", "4b", 0.5, 0.5, 0.5]], "relaxed_in": "vdW-DF2", "starting_structure": "a calculated one from the Materials Project"}, "values": {"bulk_modulus_in_GPa": 60, "shear_modulus_in_GPa": 35, "Young's_modulus_in_GPa": 88}, "notes_on_the_results": {"notes": ["Elastic constants in GPa (atoms relaxed under strains of about 2%): C₁₁ = 137, C₁₂ = 21.2, C₄₄ = 24.9.", "A polycrystal, by Hill's mean: bulk modulus 59.8 GPa, shear modulus 35.2 GPa, Young's modulus 88.2 GPa, Poisson's ratio 0.25."]}, "run_times": {"this_calculation": ["The learned potential PET-OMat, finite-difference Hessian to precondition DFT's relaxation, 2 runs (2 atoms): 1 s each on 4 vCPUs (AMD EPYC).", "VASP, vdW-DF2 relaxation in a fixed cell for the elastic constants, 2 runs (2 atoms, 20×20×20 k-mesh, 1 step): 3.6 to 4.2 min each on 16 vCPUs (AMD EPYC).", "Together these used 2.1 vCPU-hours."]}}